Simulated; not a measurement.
{"formula": "Sr2PdH4", "space_group": "Pnma", "property": "Bader charges", "method": {"name": "r²SCAN, with Bader's analysis of the density", "program": "our DFT code", "known_error": "In our tests on over 100 crystals, our DFT code's and VASP's mean charges of an element differed by 0.01 e in the median, and by about 0.3 e at most, in perchlorates, where our DFT code's match a calculation with all the electrons."}, "notes": ["A Bader charge is not an oxidation state: in a salt it's usually smaller, and in an alloy it also counts how the atoms share the space.", "Our own script averages the atoms' charges, and gives any maximum of the density on a bond between two like atoms of a non-metal or metalloid to those atoms.", "The remaining notes are on the crystal's structure and ground state.", "The gap in r²SCAN is typically 20 to 30% too narrow, by our tests."], "structure": {"cell": {"a": 7.614, "b": 5.49, "c": 9.693}, "sites": [["Sr", "4c", 0.0102, 0.25, 0.1689], ["Sr", "4c", 0.3502, 0.25, 0.9081], ["Pd", "4c", 0.2602, 0.25, 0.5835], ["H", "4c", 0.1766, 0.25, 0.4107], ["H", "4c", 0.4908, 0.25, 0.6013], ["H", "8d", 0.1751, 0.5162, 0.6571]], "relaxed_in": "r²SCAN", "starting_structure": "a calculated one from the Materials Project"}, "values": {"mean_charges_e": {"Sr": 1.45, "Pd": -0.66, "H": -0.56}, "mean_basin_volumes_Å3": {"Sr": 19.3, "Pd": 23.9, "H": 9.7}}, "ground_state": {"method": "r²SCAN", "program": "our DFT code", "energy_above_hull_meV_per_atom": 0, "magnetic_order": "none"}, "run_times": {"this_property": ["Our DFT code, r²SCAN single point with Bader charges (28 atoms, 96 k-points): 10 s on 16 vCPUs (AMD EPYC)."]}}